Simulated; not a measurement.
{"formula": "CrP4O12", "space_group": "P-1", "property": "band gap", "method": {"name": "HSE06, without phonons or spin–orbit coupling", "program": "dft", "known_error": "In our tests on 44 magnetic insulators of 3d metals, HSE06 missed the measured gap, mostly an edge of absorption, by 0.7 eV on average, and was usually too wide."}, "notes": ["The least direct gap is taken within one spin.", "HSE06 can hold up moments and open a false gap in a compound that is really a metal, as many with one d electron or a mixed valence are.", "Coordinates of k are in the reciprocal axes of the conventional cell.", "The remaining notes are on the crystal's structure and ground state.", "r²SCAN+U can choose the wrong magnetic order, or give one to a crystal that really has none.", "With a U, an order of the d orbitals can distort a crystal far more than it really does."], "caution": "The crystal's structure or ground state is in some doubt; see the notes after the results.", "structure": {"cell": {"a": 5.157, "b": 8.868, "c": 10.716, "alpha": 69.63, "beta": 83.79, "gamma": 81.5}, "sites": [["Cr", "1a", 0, 0, 0], ["Cr", "1g", 0, 0.5, 0.5], ["P", "2i", 0.111, 0.2847, 0.0962], ["P", "2i", 0.228, 0.6167, 0.7045], ["P", "2i", 0.4571, 0.7305, 0.4385], ["P", "2i", 0.4653, 0.9877, 0.1842], ["O", "2i", 0.0061, 0.5702, 0.645], ["O", "2i", 0.0178, 0.2185, 0.0017], ["O", "2i", 0.0928, 0.7411, 0.7762], ["O", "2i", 0.185, 0.4555, 0.0479], ["O", "2i", 0.2442, 0.0351, 0.8389], ["O", "2i", 0.2518, 0.3149, 0.576], ["O", "2i", 0.2852, 0.6246, 0.4121], ["O", "2i", 0.3019, 0.9219, 0.1133], ["O", "2i", 0.3685, 0.1738, 0.1633], ["O", "2i", 0.3715, 0.7489, 0.5795], ["O", "2i", 0.3983, 0.9117, 0.3425], ["O", "2i", 0.41, 0.485, 0.7828]], "relaxed_in": "r²SCAN+U (U = 1 eV on Cr)", "starting_structure": "a calculated one from the Alexandria database"}, "values": {"band_gap_eV": 1.42, "gap_type": "indirect", "valence_top_at": "zone-boundary point k = (0.5, 0, 0.5)", "conduction_bottom_at": "zone-boundary point k = (0, 0.5, 0)", "least_direct_gap_eV": 1.48, "least_direct_gap_at": "zone-boundary point k = (0, 0.5, 0)", "sizes_of_the_largest_moments_within_atomic_spheres_μB": {"Cr": 2.45, "O": 0.36}}, "ground_state": {"method": "r²SCAN+U", "program": "dft", "energy_above_hull_meV_per_atom": 73, "band_gap_eV": 0.22, "magnetic_order": "ferromagnetic", "kind_of_order_is_decided_in_this_method": false}, "notes_on_the_results": {"notes": ["Both edges belong to the majority spin.", "The remaining notes are on the crystal's structure and ground state.", "The crystal's relaxation moved far from the starting structure.", "The crystal's relaxation began in space group C2/m with 34 atoms in the primitive cell, and didn't keep that symmetry.", "The magnetic order is undecided, since an order that lay near or below parallel spins in rougher runs has no final run on this structure."]}, "run_times": {"this_property": ["HSE06 single point with band energies, 2 runs (34 atoms, 24 k-points, spin-polarised): 78 s (bands at 7 k-points) and 86 s (bands at 8 k-points) on 32 vCPUs (AMD EPYC)."]}}